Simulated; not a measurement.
{"series": "Ga on the Si site of amorphous SiO₂ in a stack of SiO₂ on the polar faces of Al₀.₂₅Ga₀.₇₅N, by its depth at interface 1, the metal face, (0001), of Al₀.₂₅Ga₀.₇₅N under SiO₂", "what_changes": "its depth, and with it the local bonds and strain, and the potential of any built-in field, which in a glass is an accident of this small cell", "about": "These values are gathered from the members' own records, and the series may have further members that aren't given here. A pair of members is compared in the methods that have both. The methods disagree on it if two put it in opposite orders, each by more than any stated margin, and it's otherwise too close to tell if one is within that margin. Signs are counted likewise. A percentage is null where the mean size is within the margin. Agreement between methods doesn't show that they're right.", "quantities": [{"quantity": "the level +1/0, in eV over the valence edge of Al₀.₂₅Ga₀.₇₅N", "methods_and_checks": ["Plane-wave PAW DFT, with waves that fade out about a cutoff of 510 eV and end at 561, the one k-point (¼, ¼, ¼) and 0.01 eV of Gaussian smearing. The meta-GGA r²SCAN and the screened hybrid HSE06 each relaxed all the atoms, at a fixed lattice. Each cell is a periodic stack of 200 to 350 atoms or so, and a charge's images are corrected for in a model of layered dielectrics. Each charge has the lowest form that a search found near that site with the charge kept at the defect. Where a level lies outside the stack's gap, one of its charges is only metastable, and may lie several eV over a form that gives its carrier to the bands. A layer's band edges are calculated apart, in the same functional on a k-mesh, and lined up by the potential at its inner atoms. They are the bulk material's, and lack a thin layer's confinement, though a monolayer's are those of the lone sheet. A crystal's have r²SCAN's shift from spin–orbit coupling, which nothing else has, and a glass's lie in the tails of its bands. Against 10 measured levels of dangling bonds at Si and SiC under SiO₂, HSE06 was 0.58 eV off on average (28% of the gap). That failed our check, as it did no better between like cases than predicting no change. On Si its +1/0 levels were on average 0.31 eV too low (28%), and its 0/−1 levels 0.13 eV too high (12%). On SiC those of a C adatom over a second-layer C, which may not be the measured centre, were 2.01 eV too high (62%). On the hollow site, which was tried afterwards, its +1/0 level was 0.43 eV too low (13%), and its 0/−1 level 0.92 eV too high (28%). Against 46 measured levels of main-group defects in bulk crystals, placed in the middle of such stacks' channels, HSE06 gave a value for 43, and was 0.13 eV off on average (7% of the gap). That missed our marks, but beat predicting no change between like cases. Against 24 measured levels of transition metals placed likewise, HSE06 was 0.18 eV off on average (13% of the gap). That passed our check. Against 9 measured levels in insulators, which are less surely assigned, HSE06 gave a value for 7, and was 0.54 eV off on average (8% of the insulator's calculated gap), mostly too low. That missed our marks, but beat predicting no change between like cases. Against 36 measured valence offsets at insulators, HSE06 was 0.73 eV off on average (36% of their size), mostly too low. That missed our marks, but beat predicting no change between like cases. HSE06's isotropic hyperfine couplings were a median of 22% from 9 measured ones. That missed our marks, but beat predicting no change between like cases."], "members": [{"member": "1.8 Å into the amorphous SiO₂ from interface 1, the metal face, (0001), of Al₀.₂₅Ga₀.₇₅N under SiO₂ (at Si185, which was bonded to four O)", "note": "In HSE06's charge +1 the stack's own anions have bonded to each other (N129–O238), which takes two holes. A level that makes such a bond may be the stack's own, and the search reaches it beside only some defects.", "HSE06": 0.74, "HISS": 1.13, "TASK": -0.15, "r²SCAN": -0.03}, {"member": "2.3 Å into the amorphous SiO₂ from interface 1, the metal face, (0001), of Al₀.₂₅Ga₀.₇₅N under SiO₂ (at Si178, which was bonded to four O)", "note": "In HSE06 these two charges are never the lowest together. In HSE06 these atoms have left their sites in the clean stack, by up to 2.6 Å: in charge 0, N126 and O154. The energies and levels of such a charge include that rearrangement. In HSE06's charge +1 the stack's own anions have bonded to each other (N126–O154), which takes two holes. A level that makes such a bond may be the stack's own, and the search reaches it beside only some defects. In a cell of twice the area, charge +1 relaxed to other bonds, which is part of its change there.", "HSE06": 0.65, "HISS": 0.91, "TASK": -0.3, "r²SCAN": -0.11}, {"member": "6.0 Å into the amorphous SiO₂ from interface 1, the metal face, (0001), of Al₀.₂₅Ga₀.₇₅N under SiO₂ (at Si195, which was bonded to four O)", "note": "In HSE06 these atoms have left their sites in the clean stack, by up to 1.6 Å: in charge −1, O151 and O225. The energies and levels of such a charge include that rearrangement. In charge −1 the atoms ended in different forms in HSE06 and r²SCAN, so part of their difference is one of structure. In HSE06's charge +1 the stack's own anions have bonded to each other (O214–O242), which takes two holes. A level that makes such a bond may be the stack's own, and the search reaches it beside only some defects.", "HSE06": 0.29, "HISS": 0.72, "TASK": -0.85}], "agreement": {"margin": 0.05, "HISS against HSE06": {"on_each_member's_sign": {"agree": 3, "disagree": 0}, "on_each_pair's_order": {"agree": 3, "disagree": 0}, "mean_difference": 0.36, "mean_absolute_difference_as_percent_of_the_mean_size": 64.3, "mean_absolute_difference_in_changes_between_members_as_percent_of_their_mean_size": 37.8}, "TASK against HSE06": {"on_each_member's_sign": {"agree": 0, "disagree": 3}, "on_each_pair's_order": {"agree": 3, "disagree": 0}, "mean_difference": -0.993, "mean_absolute_difference_as_percent_of_the_mean_size": 177.4, "mean_absolute_difference_in_changes_between_members_as_percent_of_their_mean_size": 55.6}, "r²SCAN against HSE06": {"on_each_member's_sign": {"agree": 0, "disagree": 1, "too_close_to_tell": 1}, "on_each_pair's_order": {"agree": 1, "disagree": 0}, "mean_difference": -0.765, "mean_absolute_difference_as_percent_of_the_mean_size": 110.1, "mean_absolute_difference_in_changes_between_members_as_percent_of_their_mean_size": 11.1}}}, {"quantity": "the level 0/−1, in eV over the valence edge of Al₀.₂₅Ga₀.₇₅N", "methods_and_checks": ["Plane-wave PAW DFT, with waves that fade out about a cutoff of 510 eV and end at 561, the one k-point (¼, ¼, ¼) and 0.01 eV of Gaussian smearing. The meta-GGA r²SCAN and the screened hybrid HSE06 each relaxed all the atoms, at a fixed lattice. Each cell is a periodic stack of 200 to 350 atoms or so, and a charge's images are corrected for in a model of layered dielectrics. Each charge has the lowest form that a search found near that site with the charge kept at the defect. Where a level lies outside the stack's gap, one of its charges is only metastable, and may lie several eV over a form that gives its carrier to the bands. A layer's band edges are calculated apart, in the same functional on a k-mesh, and lined up by the potential at its inner atoms. They are the bulk material's, and lack a thin layer's confinement, though a monolayer's are those of the lone sheet. A crystal's have r²SCAN's shift from spin–orbit coupling, which nothing else has, and a glass's lie in the tails of its bands. Against 10 measured levels of dangling bonds at Si and SiC under SiO₂, HSE06 was 0.58 eV off on average (28% of the gap). That failed our check, as it did no better between like cases than predicting no change. On Si its +1/0 levels were on average 0.31 eV too low (28%), and its 0/−1 levels 0.13 eV too high (12%). On SiC those of a C adatom over a second-layer C, which may not be the measured centre, were 2.01 eV too high (62%). On the hollow site, which was tried afterwards, its +1/0 level was 0.43 eV too low (13%), and its 0/−1 level 0.92 eV too high (28%). Against 46 measured levels of main-group defects in bulk crystals, placed in the middle of such stacks' channels, HSE06 gave a value for 43, and was 0.13 eV off on average (7% of the gap). That missed our marks, but beat predicting no change between like cases. Against 24 measured levels of transition metals placed likewise, HSE06 was 0.18 eV off on average (13% of the gap). That passed our check. Against 9 measured levels in insulators, which are less surely assigned, HSE06 gave a value for 7, and was 0.54 eV off on average (8% of the insulator's calculated gap), mostly too low. That missed our marks, but beat predicting no change between like cases. Against 36 measured valence offsets at insulators, HSE06 was 0.73 eV off on average (36% of their size), mostly too low. That missed our marks, but beat predicting no change between like cases. HSE06's isotropic hyperfine couplings were a median of 22% from 9 measured ones. That missed our marks, but beat predicting no change between like cases."], "members": [{"member": "1.8 Å into the amorphous SiO₂ from interface 1, the metal face, (0001), of Al₀.₂₅Ga₀.₇₅N under SiO₂ (at Si185, which was bonded to four O)", "note": "In HSE06's charge +1 the stack's own anions have bonded to each other (N129–O238), which takes two holes. A level that makes such a bond may be the stack's own, and the search reaches it beside only some defects.", "HSE06": 0.99, "HISS": 1.33, "TASK": 0.33, "r²SCAN": 0.52}, {"member": "2.3 Å into the amorphous SiO₂ from interface 1, the metal face, (0001), of Al₀.₂₅Ga₀.₇₅N under SiO₂ (at Si178, which was bonded to four O)", "note": "In HSE06 these two charges are never the lowest together. In HSE06 these atoms have left their sites in the clean stack, by up to 2.6 Å: in charge 0, N126 and O154. The energies and levels of such a charge include that rearrangement. In HSE06's charge +1 the stack's own anions have bonded to each other (N126–O154), which takes two holes. A level that makes such a bond may be the stack's own, and the search reaches it beside only some defects. In a cell of twice the area, charge +1 relaxed to other bonds, which is part of its change there.", "HSE06": 0.25, "HISS": 0.74, "TASK": -0.31, "r²SCAN": -0.21}, {"member": "6.0 Å into the amorphous SiO₂ from interface 1, the metal face, (0001), of Al₀.₂₅Ga₀.₇₅N under SiO₂ (at Si195, which was bonded to four O)", "note": "In HSE06 these atoms have left their sites in the clean stack, by up to 1.6 Å: in charge −1, O151 and O225. The energies and levels of such a charge include that rearrangement. In charge −1 the atoms ended in different forms in HSE06 and r²SCAN, so part of their difference is one of structure. In HSE06's charge +1 the stack's own anions have bonded to each other (O214–O242), which takes two holes. A level that makes such a bond may be the stack's own, and the search reaches it beside only some defects.", "HSE06": 0.68, "HISS": 1.0, "TASK": -0.03, "r²SCAN": 0.32}], "agreement": {"margin": 0.05, "HISS against HSE06": {"on_each_member's_sign": {"agree": 3, "disagree": 0}, "on_each_pair's_order": {"agree": 3, "disagree": 0}, "mean_difference": 0.383, "mean_absolute_difference_as_percent_of_the_mean_size": 59.9, "mean_absolute_difference_in_changes_between_members_as_percent_of_their_mean_size": 23.0}, "TASK against HSE06": {"on_each_member's_sign": {"agree": 1, "disagree": 1, "too_close_to_tell": 1}, "on_each_pair's_order": {"agree": 3, "disagree": 0}, "mean_difference": -0.643, "mean_absolute_difference_as_percent_of_the_mean_size": 100.5, "mean_absolute_difference_in_changes_between_members_as_percent_of_their_mean_size": 20.3}, "r²SCAN against HSE06": {"on_each_member's_sign": {"agree": 2, "disagree": 1}, "on_each_pair's_order": {"agree": 3, "disagree": 0}, "mean_difference": -0.43, "mean_absolute_difference_as_percent_of_the_mean_size": 67.2, "mean_absolute_difference_in_changes_between_members_as_percent_of_their_mean_size": 14.9}}}, {"quantity": "the formation energy of charge +1, in eV, with atoms exchanged with their elements and the Fermi level at the valence edge of Al₀.₂₅Ga₀.₇₅N", "methods_and_checks": ["Plane-wave PAW DFT, with waves that fade out about a cutoff of 510 eV and end at 561, the one k-point (¼, ¼, ¼) and 0.01 eV of Gaussian smearing. The meta-GGA r²SCAN and the screened hybrid HSE06 each relaxed all the atoms, at a fixed lattice. Each cell is a periodic stack of 200 to 350 atoms or so, and a charge's images are corrected for in a model of layered dielectrics. Each charge has the lowest form that a search found near that site with the charge kept at the defect. Where a level lies outside the stack's gap, one of its charges is only metastable, and may lie several eV over a form that gives its carrier to the bands. A layer's band edges are calculated apart, in the same functional on a k-mesh, and lined up by the potential at its inner atoms. They are the bulk material's, and lack a thin layer's confinement, though a monolayer's are those of the lone sheet. A crystal's have r²SCAN's shift from spin–orbit coupling, which nothing else has, and a glass's lie in the tails of its bands. Against 10 measured levels of dangling bonds at Si and SiC under SiO₂, HSE06 was 0.58 eV off on average (28% of the gap). That failed our check, as it did no better between like cases than predicting no change. On Si its +1/0 levels were on average 0.31 eV too low (28%), and its 0/−1 levels 0.13 eV too high (12%). On SiC those of a C adatom over a second-layer C, which may not be the measured centre, were 2.01 eV too high (62%). On the hollow site, which was tried afterwards, its +1/0 level was 0.43 eV too low (13%), and its 0/−1 level 0.92 eV too high (28%). Against 46 measured levels of main-group defects in bulk crystals, placed in the middle of such stacks' channels, HSE06 gave a value for 43, and was 0.13 eV off on average (7% of the gap). That missed our marks, but beat predicting no change between like cases. Against 24 measured levels of transition metals placed likewise, HSE06 was 0.18 eV off on average (13% of the gap). That passed our check. Against 9 measured levels in insulators, which are less surely assigned, HSE06 gave a value for 7, and was 0.54 eV off on average (8% of the insulator's calculated gap), mostly too low. That missed our marks, but beat predicting no change between like cases. Against 36 measured valence offsets at insulators, HSE06 was 0.73 eV off on average (36% of their size), mostly too low. That missed our marks, but beat predicting no change between like cases. HSE06's isotropic hyperfine couplings were a median of 22% from 9 measured ones. That missed our marks, but beat predicting no change between like cases."], "members": [{"member": "1.8 Å into the amorphous SiO₂ from interface 1, the metal face, (0001), of Al₀.₂₅Ga₀.₇₅N under SiO₂ (at Si185, which was bonded to four O)", "note": "In HSE06's charge +1 the stack's own anions have bonded to each other (N129–O238), which takes two holes. A level that makes such a bond may be the stack's own, and the search reaches it beside only some defects.", "HSE06": 4.46, "HISS": 4.37, "r²SCAN": 5.08}, {"member": "2.3 Å into the amorphous SiO₂ from interface 1, the metal face, (0001), of Al₀.₂₅Ga₀.₇₅N under SiO₂ (at Si178, which was bonded to four O)", "note": "In HSE06 these atoms have left their sites in the clean stack, by up to 2.6 Å: in charge 0, N126 and O154. The energies and levels of such a charge include that rearrangement. In HSE06's charge +1 the stack's own anions have bonded to each other (N126–O154), which takes two holes. A level that makes such a bond may be the stack's own, and the search reaches it beside only some defects. In a cell of twice the area, charge +1 relaxed to other bonds, which is part of its change there.", "HSE06": 4.92, "HISS": 4.78, "r²SCAN": 5.53}, {"member": "6.0 Å into the amorphous SiO₂ from interface 1, the metal face, (0001), of Al₀.₂₅Ga₀.₇₅N under SiO₂ (at Si195, which was bonded to four O)", "note": "In HSE06 these atoms have left their sites in the clean stack, by up to 1.6 Å: in charge −1, O151 and O225. The energies and levels of such a charge include that rearrangement. In charge −1 the atoms ended in different forms in HSE06 and r²SCAN, so part of their difference is one of structure. In HSE06's charge +1 the stack's own anions have bonded to each other (O214–O242), which takes two holes. A level that makes such a bond may be the stack's own, and the search reaches it beside only some defects.", "HSE06": 5.44, "HISS": 5.36}], "agreement": {"margin": 0.05, "all methods": {"on_each_member's_sign": {"agree": 3, "disagree": 0}, "on_each_pair's_order": {"agree": 3, "disagree": 0}}, "HISS against HSE06": {"on_each_member's_sign": {"agree": 3, "disagree": 0}, "on_each_pair's_order": {"agree": 3, "disagree": 0}, "mean_difference": -0.103, "mean_absolute_difference_as_percent_of_the_mean_size": 2.1, "mean_absolute_difference_in_changes_between_members_as_percent_of_their_mean_size": 6.1}, "r²SCAN against HSE06": {"on_each_member's_sign": {"agree": 2, "disagree": 0}, "on_each_pair's_order": {"agree": 1, "disagree": 0}, "mean_difference": 0.615, "mean_absolute_difference_as_percent_of_the_mean_size": 13.1, "mean_absolute_difference_in_changes_between_members_as_percent_of_their_mean_size": 2.2}}}, {"quantity": "the formation energy of charge 0, in eV, with atoms exchanged with their elements", "methods_and_checks": ["Plane-wave PAW DFT, with waves that fade out about a cutoff of 510 eV and end at 561, the one k-point (¼, ¼, ¼) and 0.01 eV of Gaussian smearing. The meta-GGA r²SCAN and the screened hybrid HSE06 each relaxed all the atoms, at a fixed lattice. Each cell is a periodic stack of 200 to 350 atoms or so, and a charge's images are corrected for in a model of layered dielectrics. Each charge has the lowest form that a search found near that site with the charge kept at the defect. Where a level lies outside the stack's gap, one of its charges is only metastable, and may lie several eV over a form that gives its carrier to the bands. A layer's band edges are calculated apart, in the same functional on a k-mesh, and lined up by the potential at its inner atoms. They are the bulk material's, and lack a thin layer's confinement, though a monolayer's are those of the lone sheet. A crystal's have r²SCAN's shift from spin–orbit coupling, which nothing else has, and a glass's lie in the tails of its bands. Against 10 measured levels of dangling bonds at Si and SiC under SiO₂, HSE06 was 0.58 eV off on average (28% of the gap). That failed our check, as it did no better between like cases than predicting no change. On Si its +1/0 levels were on average 0.31 eV too low (28%), and its 0/−1 levels 0.13 eV too high (12%). On SiC those of a C adatom over a second-layer C, which may not be the measured centre, were 2.01 eV too high (62%). On the hollow site, which was tried afterwards, its +1/0 level was 0.43 eV too low (13%), and its 0/−1 level 0.92 eV too high (28%). Against 46 measured levels of main-group defects in bulk crystals, placed in the middle of such stacks' channels, HSE06 gave a value for 43, and was 0.13 eV off on average (7% of the gap). That missed our marks, but beat predicting no change between like cases. Against 24 measured levels of transition metals placed likewise, HSE06 was 0.18 eV off on average (13% of the gap). That passed our check. Against 9 measured levels in insulators, which are less surely assigned, HSE06 gave a value for 7, and was 0.54 eV off on average (8% of the insulator's calculated gap), mostly too low. That missed our marks, but beat predicting no change between like cases. Against 36 measured valence offsets at insulators, HSE06 was 0.73 eV off on average (36% of their size), mostly too low. That missed our marks, but beat predicting no change between like cases. HSE06's isotropic hyperfine couplings were a median of 22% from 9 measured ones. That missed our marks, but beat predicting no change between like cases."], "members": [{"member": "1.8 Å into the amorphous SiO₂ from interface 1, the metal face, (0001), of Al₀.₂₅Ga₀.₇₅N under SiO₂ (at Si185, which was bonded to four O)", "note": "In HSE06's charge +1 the stack's own anions have bonded to each other (N129–O238), which takes two holes. A level that makes such a bond may be the stack's own, and the search reaches it beside only some defects.", "HSE06": 5.2, "HISS": 5.49, "r²SCAN": 5.05}, {"member": "2.3 Å into the amorphous SiO₂ from interface 1, the metal face, (0001), of Al₀.₂₅Ga₀.₇₅N under SiO₂ (at Si178, which was bonded to four O)", "note": "In HSE06 these atoms have left their sites in the clean stack, by up to 2.6 Å: in charge 0, N126 and O154. The energies and levels of such a charge include that rearrangement. In HSE06's charge +1 the stack's own anions have bonded to each other (N126–O154), which takes two holes. A level that makes such a bond may be the stack's own, and the search reaches it beside only some defects. In a cell of twice the area, charge +1 relaxed to other bonds, which is part of its change there.", "HSE06": 5.57, "HISS": 5.69, "r²SCAN": 5.41}, {"member": "6.0 Å into the amorphous SiO₂ from interface 1, the metal face, (0001), of Al₀.₂₅Ga₀.₇₅N under SiO₂ (at Si195, which was bonded to four O)", "note": "In HSE06 these atoms have left their sites in the clean stack, by up to 1.6 Å: in charge −1, O151 and O225. The energies and levels of such a charge include that rearrangement. In charge −1 the atoms ended in different forms in HSE06 and r²SCAN, so part of their difference is one of structure. In HSE06's charge +1 the stack's own anions have bonded to each other (O214–O242), which takes two holes. A level that makes such a bond may be the stack's own, and the search reaches it beside only some defects.", "HSE06": 5.72, "HISS": 6.07, "r²SCAN": 5.56}], "agreement": {"margin": 0.05, "all methods": {"on_each_member's_sign": {"agree": 3, "disagree": 0}, "on_each_pair's_order": {"agree": 3, "disagree": 0}}, "HISS against HSE06": {"on_each_member's_sign": {"agree": 3, "disagree": 0}, "on_each_pair's_order": {"agree": 3, "disagree": 0}, "mean_difference": 0.253, "mean_absolute_difference_as_percent_of_the_mean_size": 4.6, "mean_absolute_difference_in_changes_between_members_as_percent_of_their_mean_size": 44.2}, "r²SCAN against HSE06": {"on_each_member's_sign": {"agree": 3, "disagree": 0}, "on_each_pair's_order": {"agree": 3, "disagree": 0}, "mean_difference": -0.157, "mean_absolute_difference_as_percent_of_the_mean_size": 2.9, "mean_absolute_difference_in_changes_between_members_as_percent_of_their_mean_size": 1.9}}}, {"quantity": "the formation energy of charge −1, in eV, with atoms exchanged with their elements and the Fermi level at the valence edge of Al₀.₂₅Ga₀.₇₅N", "methods_and_checks": ["Plane-wave PAW DFT, with waves that fade out about a cutoff of 510 eV and end at 561, the one k-point (¼, ¼, ¼) and 0.01 eV of Gaussian smearing. The meta-GGA r²SCAN and the screened hybrid HSE06 each relaxed all the atoms, at a fixed lattice. Each cell is a periodic stack of 200 to 350 atoms or so, and a charge's images are corrected for in a model of layered dielectrics. Each charge has the lowest form that a search found near that site with the charge kept at the defect. Where a level lies outside the stack's gap, one of its charges is only metastable, and may lie several eV over a form that gives its carrier to the bands. A layer's band edges are calculated apart, in the same functional on a k-mesh, and lined up by the potential at its inner atoms. They are the bulk material's, and lack a thin layer's confinement, though a monolayer's are those of the lone sheet. A crystal's have r²SCAN's shift from spin–orbit coupling, which nothing else has, and a glass's lie in the tails of its bands. Against 10 measured levels of dangling bonds at Si and SiC under SiO₂, HSE06 was 0.58 eV off on average (28% of the gap). That failed our check, as it did no better between like cases than predicting no change. On Si its +1/0 levels were on average 0.31 eV too low (28%), and its 0/−1 levels 0.13 eV too high (12%). On SiC those of a C adatom over a second-layer C, which may not be the measured centre, were 2.01 eV too high (62%). On the hollow site, which was tried afterwards, its +1/0 level was 0.43 eV too low (13%), and its 0/−1 level 0.92 eV too high (28%). Against 46 measured levels of main-group defects in bulk crystals, placed in the middle of such stacks' channels, HSE06 gave a value for 43, and was 0.13 eV off on average (7% of the gap). That missed our marks, but beat predicting no change between like cases. Against 24 measured levels of transition metals placed likewise, HSE06 was 0.18 eV off on average (13% of the gap). That passed our check. Against 9 measured levels in insulators, which are less surely assigned, HSE06 gave a value for 7, and was 0.54 eV off on average (8% of the insulator's calculated gap), mostly too low. That missed our marks, but beat predicting no change between like cases. Against 36 measured valence offsets at insulators, HSE06 was 0.73 eV off on average (36% of their size), mostly too low. That missed our marks, but beat predicting no change between like cases. HSE06's isotropic hyperfine couplings were a median of 22% from 9 measured ones. That missed our marks, but beat predicting no change between like cases."], "members": [{"member": "1.8 Å into the amorphous SiO₂ from interface 1, the metal face, (0001), of Al₀.₂₅Ga₀.₇₅N under SiO₂ (at Si185, which was bonded to four O)", "note": "In HSE06's charge +1 the stack's own anions have bonded to each other (N129–O238), which takes two holes. A level that makes such a bond may be the stack's own, and the search reaches it beside only some defects.", "HSE06": 6.18, "HISS": 6.82, "r²SCAN": 5.56}, {"member": "2.3 Å into the amorphous SiO₂ from interface 1, the metal face, (0001), of Al₀.₂₅Ga₀.₇₅N under SiO₂ (at Si178, which was bonded to four O)", "note": "In HSE06 these atoms have left their sites in the clean stack, by up to 2.6 Å: in charge 0, N126 and O154. The energies and levels of such a charge include that rearrangement. In HSE06's charge +1 the stack's own anions have bonded to each other (N126–O154), which takes two holes. A level that makes such a bond may be the stack's own, and the search reaches it beside only some defects. In a cell of twice the area, charge +1 relaxed to other bonds, which is part of its change there.", "HSE06": 5.82, "HISS": 6.43, "r²SCAN": 5.2}, {"member": "3.7 Å into the amorphous SiO₂ from interface 1, the metal face, (0001), of Al₀.₂₅Ga₀.₇₅N under SiO₂ (at Si181, which was bonded to four O)", "HSE06": 5.83, "HISS": 6.48, "r²SCAN": 5.22}, {"member": "6.0 Å into the amorphous SiO₂ from interface 1, the metal face, (0001), of Al₀.₂₅Ga₀.₇₅N under SiO₂ (at Si195, which was bonded to four O)", "note": "In HSE06 these atoms have left their sites in the clean stack, by up to 1.6 Å: in charge −1, O151 and O225. The energies and levels of such a charge include that rearrangement. In charge −1 the atoms ended in different forms in HSE06 and r²SCAN, so part of their difference is one of structure. In HSE06's charge +1 the stack's own anions have bonded to each other (O214–O242), which takes two holes. A level that makes such a bond may be the stack's own, and the search reaches it beside only some defects.", "HSE06": 6.4, "HISS": 7.07, "r²SCAN": 5.87}], "agreement": {"margin": 0.05, "all methods": {"on_each_member's_sign": {"agree": 4, "disagree": 0}, "on_each_pair's_order": {"agree": 5, "disagree": 0, "too_close_to_tell": 1}}, "HISS against HSE06": {"on_each_member's_sign": {"agree": 4, "disagree": 0}, "on_each_pair's_order": {"agree": 5, "disagree": 0, "too_close_to_tell": 1}, "mean_difference": 0.643, "mean_absolute_difference_as_percent_of_the_mean_size": 10.6, "mean_absolute_difference_in_changes_between_members_as_percent_of_their_mean_size": 9.1}, "r²SCAN against HSE06": {"on_each_member's_sign": {"agree": 4, "disagree": 0}, "on_each_pair's_order": {"agree": 5, "disagree": 0, "too_close_to_tell": 1}, "mean_difference": -0.595, "mean_absolute_difference_as_percent_of_the_mean_size": 9.8, "mean_absolute_difference_in_changes_between_members_as_percent_of_their_mean_size": 13.4}}}]}